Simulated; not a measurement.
{"formula": "Ba4Ta2WO12", "space_group": "R3m", "property": "electronic permittivity and Born charges", "method": {"name": "HSE06 perturbation theory, with the ions held, on the structure from r²SCAN", "program": "dft", "known_error": "In our tests of HSE06 on 19 crystals without moments, the electronic permittivity was typically 2% from the measured one, and at worst 35% too low."}, "notes": ["The indices and the reflectance, at normal incidence, hold well below the gap and above the vibrations, and the polarisability is by Clausius and Mossotti's relation. A single permittivity is a mean over directions, and the single index and the reflectance follow from the mean electronic permittivity. The principal indices are listed lowest first, and the birefringence is their spread.", "Tensors have x along a and y in the plane of a and b, and a Born tensor is that of the atom at its site's listed position, with a row for each direction of the field. An element's sites are numbered in the structure's order.", "The structure's stability wasn't tested in HSE06.", "The values leave out spin–orbit coupling.", "The remaining notes are on the crystal's structure and ground state.", "In a wide-gap oxide of Ti, V, Nb, Ta, Mo or W, the gap in r²SCAN is typically 0 to 15% below the measured edge of absorption, by our tests.", "With spin–orbit coupling a gap in r²SCAN is usually too narrow, so it needn't be nearer the real one than the gap without."], "values": {"electronic_permittivity": 4.21, "refractive_index": 2.05, "principal_refractive_indices": [1.982, 2.086, 2.086], "birefringence": 0.104, "reflectance_below_the_gap": 0.119, "electronic_polarisability_Å3_per_formula_unit": 33.5, "electronic_permittivity_tensor": [[4.35, 0, 0], [0, 4.35, 0], [0, 0, 3.93]], "born_charges_e": [{"site": "Ba1", "mean": 2.71, "tensor": [[2.87, 0, 0], [0, 2.87, 0], [0, 0, 2.4]]}, {"site": "Ba2", "mean": 3.07, "tensor": [[2.86, 0, 0], [0, 2.86, 0], [0, 0, 3.49]]}, {"site": "Ba3", "mean": 3.06, "tensor": [[2.98, 0, 0], [0, 2.98, 0], [0, 0, 3.21]]}, {"site": "Ba4", "mean": 2.71, "tensor": [[3.02, 0, 0], [0, 3.02, 0], [0, 0, 2.08]]}, {"site": "Ta1", "mean": 7.14, "tensor": [[7.65, 0, 0], [0, 7.65, 0], [0, 0, 6.12]]}, {"site": "Ta2", "mean": 5.85, "tensor": [[6.3, 0, 0], [0, 6.3, 0], [0, 0, 4.94]]}, {"site": "W", "mean": 6.69, "tensor": [[7.22, 0, 0], [0, 7.22, 0], [0, 0, 5.62]]}, {"site": "O1", "mean": -2.44, "tensor": [[-2.95, 0.68, -0.67], [0.68, -2.16, 0.39], [-0.72, 0.41, -2.21]]}, {"site": "O2", "mean": -2.79, "tensor": [[-3.45, 0.91, -1.29], [0.91, -2.4, 0.74], [-1.11, 0.64, -2.53]]}, {"site": "O3", "mean": -2.89, "tensor": [[-3.67, 1.05, -1.52], [1.05, -2.46, 0.88], [-1.25, 0.72, -2.56]]}, {"site": "O4", "mean": -2.28, "tensor": [[-2.87, 0.75, -0.7], [0.75, -2.0, 0.4], [-0.88, 0.51, -1.99]]}]}, "structure": {"cell": {"a": 5.779, "c": 28.181}, "sites": [["Ba", "3a", 0, 0, 0], ["Ba", "3a", 0, 0, 0.1505], ["Ba", "3a", 0, 0, 0.4218], ["Ba", "3a", 0, 0, 0.5782], ["Ta", "3a", 0, 0, 0.2883], ["Ta", "3a", 0, 0, 0.7105], ["W", "3a", 0, 0, 0.8671], ["O", "9b", 0.1634, 0.8366, 0.7418], ["O", "9b", 0.1639, 0.8361, 0.3269], ["O", "9b", 0.1654, 0.8346, 0.9137], ["O", "9b", 0.1754, 0.8246, 0.5026]], "relaxed_in": "r²SCAN", "starting_structure": "a guess, made by putting other elements into another crystal's structure, and relaxing or resizing it with learned potentials"}, "ground_state": {"method": "r²SCAN", "program": "dft", "energy_above_hull_meV_per_atom": 0, "magnetic_order": "none"}, "run_times": {"this_property": ["HSE06 single point (19 atoms, 16 k-points): 15 s on 16 vCPUs (AMD EPYC).", "HSE06 DFPT permittivity and Born charges with their ground state (19 atoms, 16 k-points, further k-points of its own for the field's response): 80 s on 16 vCPUs (AMD EPYC).", "Together these used 25 vCPU-minutes."]}}